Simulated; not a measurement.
{"molecule": "Ni(allyl)2", "what": "The cross section and rate for the ionisation of bis(allyl)nickel by electrons, with its polarisability, in the gas", "formula": "C6H10Ni", "ligands": {"allyl": "allyl"}, "about": "Each species is calculated as one molecule in vacuum, in its lowest form found. Molecules are chosen to fill series, and some have never been made.", "series": ["The ions of M(allyl)2, in the gas", "The ions of Ni(allyl)X, in the gas", "The ions of NiX2, in the gas", "The ions of NiCp₂₋ₙ(allyl)ₙ, in the gas", "The ions of Ni(MeCp)₂₋ₙ(allyl)ₙ, in the gas"], "method": {"structure": "The lowest form found of the neutral, a singlet, from starts that the learned potential OrbMol-v2 proposed. It was relaxed in ωB97X-D3(BJ), in PySCF.", "cross_section": "The binary-encounter-Bethe (BEB) model of Kim and Rudd (Phys. Rev. A 50, 3954), a formula with no fitted constant, on the binding and kinetic energies of Hartree–Fock orbitals from PySCF 2.15.1. Those are in def2-TZVP. The level with the largest share (69%) of the orbital that ωB97X-D3(BJ)'s ion lacks is moved to ωB97M-V's vertical ionisation energy, as is any that lies above that, and the others keep Hartree–Fock's energies, which are often too deep. The rates depend strongly on those levels, so they're rougher than the peak. It's the total over all the ions that a collision gives, but leaves out excitation followed by autoionisation. Orbitals of like energies are listed together. Atoms beyond Ne have that basis uncontracted, and SBKJC core potentials, after Huo and Kim (Chem. Phys. Lett. 319, 576). Ionisation from those cores is left out.", "on_G₀W₀'s_levels": "The same sum, on ωB97X-D3(BJ)'s orbitals in that basis, with their binding energies from PySCF's G₀W₀ (density-fitted, by analytic continuation), and with no level moved. Each estimates a band of the photoelectron spectrum, without spin–orbit coupling, though beyond about 20 eV a real band often breaks up into satellites. Levels that DFT puts deeper than 40 eV only keep DFT's energies, and are marked so. A level's make-up is Löwdin's, in the free atoms' orbitals.", "dipole_and_polarisability": "ωB97M-V without its VV10 term, in PySCF, with all electrons in x2c-TZVPPall and diffuse functions. The polarisability is the electronic part alone, from the dipole in small static fields."}, "checks_against_measurements": ["On 1 measured peak cross section of a transition metal's compound, BEB on Hartree–Fock's levels is off by 0.30 Å² (2.0%), but that is too few to judge. BEB on G₀W₀'s levels is off by 9.7%.", "The rates, and the cross sections away from the peak, aren't checked.", "On 23 measured first photoelectron bands of transition metals' compounds (mostly closed shells), G₀W₀ is off by a mean of 0.25 eV (2.6%) and at most 0.7 eV, which passes the limit of 5% that was set beforehand. Their deeper levels aren't checked.", "On 16 measured polarisabilities (of hydrides, halides, three metallocenes and OsO4), ωB97M-V is off by a mean of 0.31 Å³ (3.6%), which passes the limit of 6% that was set beforehand, as do its trends. It had no case like this one, so this counts as unchecked."], "doubts": ["Some of these results are doubtful; see the notes after them."], "vertical_ionisation_energy_eV": {"ωB97M-V": 7.34, "PBE0-D3(BJ)": 7.24, "r²SCAN-D4": 7.47, "B2GP-PLYP-D3(BJ)": 8.01, "CCSD(T)": 7.68}, "Hartree–Fock_orbitals_[binding_eV,kinetic_eV,electrons]": [[8.5, 28.6, 2], [9.1, 71.3, 2], [11.4, 30.9, 2], [12.4, 137.3, 2, "moved to the ionisation energy"], [13.1, 47.5, 2], [13.7, 204.9, 2], [13.8, 164.4, 2], [14.2, 30.1, 4], [14.4, 72.0, 2], [15.0, 198.7, 2], [15.6, 105.5, 2], [15.8, 31.9, 2], [16.3, 67.0, 2], [17.5, 28.1, 2], [18.5, 73.6, 2], [20.5, 31.9, 2], [20.8, 38.4, 2], [24.8, 38.4, 4], [29.6, 40.3, 4], [86.9, 126.2, 6], [132.9, 66.5, 2], [305.5, 435.9, 12]], "BEB_cross_section_Å²": {"8 eV": 0.0562, "10 eV": 0.634, "12 eV": 1.47, "15 eV": 3.0, "20 eV": 6.29, "30 eV": 11.4, "50 eV": 16.1, "70 eV": 17.4, "100 eV": 17.3, "200 eV": 14.4, "500 eV": 8.97, "1000 eV": 5.59}, "its_peak": {"eV": 82, "Å²": 17.5}, "BEB_rate_coefficient_for_Maxwellian_electrons_m³_per_s": {"kT = 2 eV": {"value": 7.8e-16, "with_the_methods'_highest_and_lowest_ionisation_energies": [6.9e-16, 8e-16]}, "kT = 3 eV": {"value": 4.7e-15, "with_the_methods'_highest_and_lowest_ionisation_energies": [4.4e-15, 4.8e-15]}, "kT = 5 eV": {"value": 2.5e-14, "with_the_methods'_highest_and_lowest_ionisation_energies": [2.4e-14, 2.6e-14]}, "kT = 10 eV": {"value": 1.2e-13, "with_the_methods'_highest_and_lowest_ionisation_energies": [1.2e-13, 1.2e-13]}}, "on_G₀W₀'s_levels": {"G₀W₀_levels_[binding_eV,kinetic_eV,electrons,make-up]": [[7.6, 208.5, 2, "86% Ni 3d"], [7.8, 225.9, 2, "94% Ni 3d"], [8.1, 211.8, 2, "90% Ni 3d"], [8.2, 30.0, 2, "96% C 2p"], [8.6, 206.6, 2, "86% Ni 3d"], [9.3, 120.1, 2, "49% Ni 3d, 48% C 2p"], [10.7, 32.2, 2, "89% C 2p"], [12.1, 30.3, 2, "68% C 2p, 23% H 1s"], [13.2, 31.3, 4, "63% C 2p, 34% H 1s"], [13.4, 42.4, 4, "63% C 2p, 24% H 1s"], [14.6, 33.8, 4, "70% C 2p, 24% H 1s"], [16.1, 28.5, 2, "64% C 2p, 28% H 1s"], [16.3, 35.8, 2, "60% C 2p, 26% H 1s"], [18.5, 34.0, 4, "36% C 2p, 32% H 1s"], [21.5, 40.0, 4, "48% C 2s, 24% C 2p"], [25.2, 40.8, 4, "66% C 2s"], [72.9, 125.5, 6, "99% Ni 3p", "DFT's"], [113.8, 66.0, 2, "97% Ni 3s", "DFT's"], [279.7, 435.5, 12, "99% C 1s", "DFT's"]], "BEB_cross_section_Å²": {"8 eV": 0.0305, "10 eV": 0.861, "12 eV": 1.96, "15 eV": 4.21, "20 eV": 8.55, "30 eV": 14.8, "50 eV": 20.0, "70 eV": 21.2, "100 eV": 20.9, "200 eV": 17.2, "500 eV": 10.7, "1000 eV": 6.65}, "its_peak": {"eV": 77, "Å²": 21.3}, "BEB_rate_coefficient_for_Maxwellian_electrons_m³_per_s": {"kT = 2 eV": 1.1e-15, "kT = 3 eV": 6.4e-15, "kT = 5 eV": 3.4e-14, "kT = 10 eV": 1.6e-13}, "agreement": "Its first level, at 7.57 eV, is 3% above ωB97M-V's vertical ionisation energy without its spin–orbit shift. Its peak is 22% above that on Hartree–Fock's levels, and its rate at kT = 3 eV is 36% above theirs."}, "in_ωB97M-V": {"dipole_moment_D": 0.0, "mean_polarisability_Å³": 14.8}, "atoms_in_ωB97X-D3(BJ)_Å": "Ni 0.000 0.000 0.000; C 1.075 -1.475 -0.826; C 1.898 -0.457 -0.296; C 1.717 -0.010 1.032; H 1.099 -1.683 -1.899; H 0.767 -2.316 -0.191; H 2.430 0.199 -0.997; H 2.228 0.895 1.370; H 1.463 -0.729 1.821; C -1.075 1.476 0.825; C -1.898 0.457 0.296; C -1.718 0.009 -1.031; H -1.098 1.684 1.898; H -0.767 2.316 0.189; H -2.430 -0.198 0.998; H -1.463 0.727 -1.821; H -2.229 -0.896 -1.368", "notes_on_the_results": {"doubts": ["In the reference determinant of B2GP-PLYP-D3(BJ), Ni(allyl)2⁺ at the neutral's structure is a mixture of spins (⟨S²⟩ is 0.95, against 0.75 for a pure doublet), which makes B2GP-PLYP-D3(BJ) less sure."]}, "run_times": ["ωB97X-D3(BJ) relaxations of a neutral species, with its vibrations, and its single points in four functionals and with spin–orbit coupling, and its ions at that structure, its Hartree–Fock orbitals and its dipole in small fields, in PySCF (17 atoms): 920 s on 8 vCPUs (AMD EPYC).", "ωB97X-D3(BJ) single points of a neutral and its cation, with the neutral's Hartree–Fock orbitals and G0W0 levels, in PySCF (17 atoms): 215 s on 8 vCPUs (Intel Xeon)."]}